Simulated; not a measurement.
{"formula": "Ca4Au3As", "space_group": "I4/mmm", "property": "relaxed structure and formation energy", "method": {"name": "r²SCAN", "program": "dft", "known_error": "On alloys and other crystals with few anions or none in our tests, it missed measured formation enthalpies by 0.05 eV per atom and volumes by 1.5% on average. Its competing phases and elements may have used any of our builds. Put on one zero, their energies agreed within 0.13 meV per atom in nine of ten, but about one magnetic run in fifty ended in another state."}, "notes": ["A learned potential took the relaxation's first steps, and DFT finished it. No distortion of lower symmetry was looked for, except any that an order of spins or orbitals brings, so the crystal may be unstable against one.", "The values with spin–orbit coupling rest on a further run, with no atom moved. All the others leave it out.", "The hull is built from a list of measured and predicted phases of these elements, in the same method. Most of those were relaxed by a learned potential and then loosely by DFT, which in a few left the potential's cell as it was.", "In our tests the cohesive energies of 22 transition metals missed by 0.4 eV per atom on average, and a compound carries its elements' errors in proportion.", "The states at the Fermi level are averaged over about 0.1 eV.", "A label such as Au1 counts that element's sites, in the structure's order.", "The formation energy is relative to fcc Ca, fcc Au and black As (not its usual form).", "Our list of phases has no other structure of this formula, so none was compared."], "structure": {"cell": {"a": 5.118, "c": 14.335}, "sites": [["Ca", "8g", 0, 0.5, 0.1242], ["Au", "2a", 0, 0, 0], ["Au", "4e", 0, 0, 0.2434], ["As", "2b", 0, 0, 0.5]], "relaxed_in": "r²SCAN", "before_relaxation": {"source": "a calculated one from the Alexandria database", "space_group": "I4/mmm", "cell": {"a": 5.154, "c": 14.47}, "sites": [["Ca", "8g", 0, 0.5, 0.1239], ["Au", "2a", 0, 0, 0], ["Au", "4e", 0, 0, 0.2441], ["As", "2b", 0, 0, 0.5]]}}, "values": {"formation_energy_eV_per_atom": -0.945, "energy_above_hull_meV_per_atom": 60, "cohesive_energy_eV_per_atom": 3.63, "band_gap_eV": 0.0, "states_at_fermi_level_per_eV_per_atom": 0.45, "unenhanced_sommerfeld_coefficient_mJ_per_K2_per_mol_of_atoms": 1.05, "density_g_per_cm3": 7.31, "volume_Å3_per_atom": 23.47, "magnetic_order": "none", "formation_energy_with_spin_orbit_eV_per_atom": -0.943, "band_gap_with_spin_orbit_eV": 0.0, "states_at_fermi_level_with_spin_orbit_per_eV_per_atom": 0.36, "dimensions_of_bonding": 3, "is_polar": false, "nearest_neighbours_Å": {"Ca–Au": 3.08, "Ca–As": 3.12}, "neighbours": {"Ca": "6 Au (2 at 3.08, 2 at 3.12 and 2 at 3.19 Å), 2 As at 3.12 Å and 6 Ca (1 at 3.56, 1 at 3.61 and 4 at 3.62 Å)", "Au1": "8 Ca at 3.12 Å and 2 Au at 3.49 Å", "Au2": "8 Ca (4 at 3.08 and 4 at 3.19 Å) and 1 Au at 3.49 Å", "As": "8 Ca at 3.12 Å [AsCa₈ cube]"}, "lowest_mixture_of_other_formulas": [{"formula": "CaAu", "space_group": "P2_1/m", "share_of_atoms": 0.367, "formation_energy_eV_per_atom": -0.853, "structure_is_by_analogy": true}, {"formula": "Ca8AuAs5", "space_group": "I-4", "share_of_atoms": 0.35, "formation_energy_eV_per_atom": -1.317, "structure_is_by_analogy": true}, {"formula": "Ca7Au10", "space_group": "Cmce", "share_of_atoms": 0.283, "formation_energy_eV_per_atom": -0.817, "structure_is_by_analogy": true}], "energy_above_that_mixture_meV_per_atom": 60}, "notes_on_the_results": {"notes": ["No lower state came from starting with parallel spins."]}, "run_times": {"relaxation_and_ground_state": ["The learned potential PET-MAD, first guess at the structure, which DFT may not use (8 atoms): 13 s on 4 vCPUs (AMD EPYC).", "r²SCAN single point, 5 runs (8 atoms): from 8 s (200 k-points, light settings) to 15 s (512 k-points) on 4 vCPUs (AMD EPYC), summing to 55 s.", "r²SCAN relaxation (8 atoms, 200 k-points, 6 steps): 10 s on 4 vCPUs (AMD EPYC).", "r²SCAN relaxation (8 atoms, 512 k-points, 4 steps): 10 s on 16 vCPUs (AMD EPYC).", "r²SCAN single point with band energies (8 atoms, 243 k-points, bands at 128 k-points): 17 s on 4 vCPUs (AMD EPYC).", "r²SCAN single point with density of states (8 atoms, 147 k-points, 1,176-point k-mesh for the density of states): 17 s on 4 vCPUs (AMD EPYC).", "r²SCAN+SOC single point with density of states (8 atoms, 147 k-points, 1,176-point k-mesh for the density of states): 31 s on 16 vCPUs (AMD EPYC).", "Together these used 18 vCPU-minutes."]}}